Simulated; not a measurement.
{"formula": "Ti3PtO", "space_group": "Cmcm", "property": "electric field gradients and quadrupole couplings", "method": {"name": "r²SCAN", "program": "dft", "known_error": "In our tests on 74 crystals, 83 quadrupole couplings of various elements lay typically 10% from the measured ones, and within 25% four times in five, though small ones can be far off."}, "notes": ["The gradients are for atoms at rest. Vzz is the tensor's principal value of largest size. A coupling is the size of eQVzz/h, for the isotope's tabulated quadrupole moment Q (Stone, IAEA, INDC(NDS)-0833, 2021). A site's number counts its element's sites in the structure's order.", "Spin–orbit coupling is left out, which can move the gradients at and beside Pt. In our tests it moved some heavy elements' by next to nothing, and Bi's in Bi₂Se₃ by over half."], "caution": "Some of these results are doubtful; see the notes after them.", "values": {"sites": {"Ti1": {"Vzz_1e21_V_per_m2": -3.3, "asymmetry": 0.55, "Vzz_axis": "along a", "isotope": "49Ti", "quadrupole_coupling_size_MHz": 19.7, "highest_NQR_line_MHz": 4.09}, "Ti2": {"Vzz_1e21_V_per_m2": 0.67, "asymmetry": 0.95, "Vzz_axis": "at 59° to its shortest bond (to O)", "isotope": "49Ti", "quadrupole_coupling_size_MHz": 4.03, "highest_NQR_line_MHz": 0.778}, "Pt": {"Vzz_1e21_V_per_m2": null}, "O": {"Vzz_1e21_V_per_m2": -1.0, "asymmetry": 0.52, "isotope": "17O", "quadrupole_coupling_size_MHz": 0.617, "highest_NQR_line_MHz": 0.177}}}, "structure": {"cell": {"a": 3.1, "b": 10.613, "c": 8.311}, "sites": [["Ti", "4c", 0, 0.0436, 0.25], ["Ti", "8f", 0, 0.3723, 0.0488], ["Pt", "4c", 0, 0.7502, 0.25], ["O", "4a", 0, 0, 0]], "relaxed_in": "r²SCAN", "starting_structure": "a calculated one from the Open Quantum Materials Database"}, "ground_state": {"method": "r²SCAN", "program": "dft", "energy_above_hull_meV_per_atom": 25, "magnetic_order": "none"}, "notes_on_the_results": {"notes": ["In 10²¹ V/m², Vzz comes out as +26.5 (asymmetry 0.46) at Pt. That isn't given as a value, since it's what is left of large parts that cancel, on which our codes have disagreed.", "At O, a coarser mesh of k-points may change the gradient by up to a quarter, or by 0.04 × 10²¹ V/m² where it is small.", "Where the asymmetry is near 1, Vzz's sign and axis say little.", "The remaining notes are on the crystal's structure and ground state.", "The crystal lies 25 meV per atom above another structure of this formula, one built by analogy in space group I4/mcm."]}, "run_times": {"this_property": ["r²SCAN single point with electric field gradients, 2 runs (10 atoms): 8 s (1,280 k-points) and 42 s (3,024 k-points) on 16 vCPUs."]}}